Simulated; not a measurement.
{"formula": "SrGa2S4", "space_group": "Fddd", "property": "the gap in a hybrid made for molecules, with unscreened exchange at long range", "method": {"name": "a long-range corrected hybrid, starting from the crystal as relaxed in r²SCAN", "program": "dft", "settings": {"hybrid": "CAM-B3LYP"}, "run_in": "CAM-B3LYP", "as_run": ["The DFT code calculated the crystal as relaxed in r²SCAN, with no atom moved, in CAM-B3LYP, which has 19% exact exchange at short range and 65% at long range, with parameters fitted to molecules."], "in_general": "CAM-B3LYP (Yanai et al., 2004) and LC-ωPBE (Vydrov and Scuseria, 2006) lack a crystal's screening. Spin–orbit coupling and zero-point motion are left out. Allowing for those, in our tests CAM-B3LYP's gaps were 1 to 3 eV too wide in semiconductors and main-group oxides, and LC-ωPBE's 4 to 5, reaching 5 and 7 with partly filled d shells. CAM-B3LYP was within about 1 eV in alkali halides and alkaline-earth fluorides. The DFT code gives the levels and the moments. Our own scripts find the band edges, taking levels between the k-mesh's points from a like hybrid of shorter range."}, "notes": ["The DFT code calculated the crystal as relaxed in r²SCAN, with no atom moved, in CAM-B3LYP, which has 19% exact exchange at short range and 65% at long range, with parameters fitted to molecules."], "values": {"band_gap_by_CAM-B3LYP_in_eV": 6.75}, "structure": {"origin_choice": 2, "cell": {"a": 12.257, "b": 20.592, "c": 21.041}, "sites": [["Sr", "8a", 0.125, 0.125, 0.125], ["Sr", "8b", 0.125, 0.125, 0.625], ["Sr", "16g", 0.125, 0.125, 0.3733], ["Ga", "32h", 0.0858, 0.3037, 0.2498], ["Ga", "32h", 0.1235, 0.2627, 0.7505], ["S", "32h", 0.0011, 0, 0.9182], ["S", "32h", 0.0012, 0.2503, 0.6685], ["S", "32h", 0.0062, 0.3451, 0.499], ["S", "32h", 0.0149, 0.0773, 0.751]], "relaxed_in": "r²SCAN", "starting_structure": "a calculated one from the Materials Project"}, "notes_on_the_results": {"notes": ["Band gap (CAM-B3LYP): 6.75 eV, indirect, from a point near k = (0, 0.78, 0) to Γ. At their nearest, the two edges' k-points lie 0.24 Å⁻¹ apart. The least direct gap is 6.77 eV, at a point near k = (0, 0.33, 0). r²SCAN's own gap is 3.27 eV, and its least direct gap is 3.29 eV. Here k is in the reciprocal axes of the conventional cell."]}, "run_times": {"this_calculation": ["CAM-B3LYP single point (56 atoms, 4 k-points): 3.5 min on 32 vCPUs (Intel Xeon).", "The DFT code, double-range-separated hybrid single point with band energies (56 atoms, 4 k-points, bands at 5 k-points): 5.5 min on 32 vCPUs (AMD EPYC).", "Together these used 4.8 vCPU-hours."]}}